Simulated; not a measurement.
{"material": "amorphous Si₇₇Zr₁₅B₈ oxynitride with 55% N", "nominal_atomic_percent": {"B": 3.15, "N": 33.32, "O": 27.26, "Si": 30.35, "Zr": 5.91}, "how_its_cells_were_made": "The learned potential PET-MAD-S 1.6 cooled 6 melts of about 99 atoms (starting temperature 3600 to 4400 K) at 100 to 120 K/ps, with its pressure corrected to DFT's, to 45% of their starting temperature, and then to 300 K in a few ps. VASP, in r²SCAN+rVV10 without spin, then relaxed each glass's atoms and volume at 0 K. Springs kept the hot anions from pairing. So fast a quench leaves more disorder than a real glass has, and the composition may really crystallise or unmix.", "caution": "Some of these results are doubtful; see the notes after them.", "cell": "Number 6 of 6. One cell's values scatter about the glass's.", "atoms_in_the_cell": {"B": 3, "N": 33, "O": 27, "Si": 30, "Zr": 6}, "structure": {"method": "A learned potential's quench, last relaxed in r²SCAN+rVV10 by our DFT code.", "cubic_cell_side_angstrom": 10.517, "positions_angstrom": {"B": [[3.86, 0.61, 4.68], [8.57, 3.58, 6.76], [1.15, 6.16, 3.18]], "N": [[3.8, 6.66, 0.51], [2.94, 2.73, 7.52], [4.16, 0.64, 5.95], [3.53, 0.47, 3.39], [3.15, 4.11, 2.03], [0.41, 6.52, 7.19], [1.11, 3.31, 5.7], [7.65, 2.43, 2.22], [5.7, 1.64, 8.01], [3.68, 10.51, 8.52], [0.34, 8.11, 0.14], [6.16, 3.36, 10.33], [4.55, 6.02, 3.16], [3.1, 7.38, 8.21], [8.11, 7.21, 6.27], [7.31, 2.03, 4.7], [2.39, 8.23, 5.83], [4.37, 8.49, 2.7], [8.86, 0.13, 3.4], [6.58, 6.17, 1.04], [10.19, 8.75, 5.47], [0.74, 3.86, 8.68], [0.5, 5.33, 3.9], [7.3, 9.77, 5.33], [1.83, 7.1, 2.44], [6.06, 0.3, 3.02], [7.59, 3.9, 7.77], [1.13, 10.47, 7.14], [9.01, 4.51, 5.74], [8.87, 2.47, 10.12], [1.03, 10.44, 4.27], [6.01, 9.17, 7.55], [7.04, 8.12, 3.09]], "O": [[3.48, 4.79, 9.45], [1.76, 9.75, 1.72], [9.57, 10.33, 10.43], [6.4, 5.43, 5.93], [2.73, 5.4, 6.54], [6.43, 6.35, 8.72], [7.1, 0.86, 0.01], [8.1, 7.92, 10.15], [10.18, 8.53, 2.78], [0.57, 1.47, 9.26], [5.21, 4.25, 7.9], [1.62, 1.77, 2.2], [5.64, 8.43, 10.22], [0.58, 3.53, 0.81], [9.13, 6.55, 1.56], [3.7, 3.73, 4.89], [1.44, 6.05, 9.73], [4.45, 0.11, 0.81], [9.49, 5.88, 9.5], [8.29, 0.41, 8.2], [5.46, 7.83, 5.3], [9.75, 8.63, 8.12], [2.73, 2.6, 10.35], [7.75, 5.73, 3.67], [9.13, 2.29, 6.74], [9.93, 2.77, 3.79], [5.34, 3.31, 3.01]], "Si": [[1.22, 9.48, 5.75], [9.7, 7.75, 6.75], [2.1, 6.89, 6.84], [4.05, 1.33, 7.53], [7.43, 2.5, 0.56], [2.99, 6.41, 9.59], [3.53, 7.1, 2.11], [7.33, 9.8, 3.63], [8.56, 0.8, 9.72], [10.06, 9.6, 3.99], [5.44, 7.56, 3.67], [4.65, 10.15, 2.32], [7.9, 5.75, 5.31], [6.79, 8.44, 6.23], [7.68, 6.66, 2.3], [6.34, 2.05, 3.29], [9.46, 7.14, 0.06], [6.66, 7.19, 10.14], [10.4, 4.03, 4.75], [0.86, 8.37, 1.71], [6.45, 5.22, 7.54], [2.52, 3.52, 9.02], [2.63, 3.86, 6.1], [4.08, 4.31, 3.43], [2.07, 3.04, 1.32], [6.2, 3.15, 8.62], [0.32, 5.59, 8.66], [10.49, 2.87, 9.97], [8.64, 1.86, 3.55], [1.9, 0.37, 2.9]], "Zr": [[7.2, 0.9, 6.55], [5.46, 10.27, 9.59], [3.98, 8.99, 7.14], [0.6, 1.9, 7.17], [0.47, 9.71, 9.18], [4.93, 4.87, 0.8]]}}, "density": {"method": "The volume that VASP's r²SCAN+rVV10 gave after the learned potential's quench.", "known_error": "It was 4% from the measured density (root mean square) in 45 oxide glasses and dense films.", "g_per_cm3": 3.31}, "thermal_conductivity": {"method": "Calculated by the harmonic theory of Allen and Feldman, in r²SCAN+rVV10 without spin, by our plane-wave PAW DFT code. That relaxed the cell's atoms again at its volume, to 0.003 eV/Å, and found its force constants by perturbation theory, at 500 eV and Γ. They were interpolated to 4×4×4 wavevectors, with the long-ranged forces of the Born charges. A mode's diffusivity sums its couplings to the others by the heat flux, and we gave that sum's delta function a Gaussian's standard deviation of 1.7 meV, which is four spacings of the lower half of the modes. The modes have Bose–Einstein statistics, and the structure is frozen at every temperature. Anharmonicity, the long free paths of sound waves, any electrons' heat and a film's interfaces are left out.", "known_error": "It usually reads low, and it failed its check on films. For about 55 bulk oxide glasses at room temperature, it gave a median 0.8 of the measured value, and 0.65 to 1.1 for eight in ten. About a quarter of those were measured as diffusivities, which we multiplied by our own heat capacities. For 19 oxide and nitride films the median was 0.8 too, but that range was 0.5 to 1.6, and it predicted the changes between one laboratory's films no better than assuming none. In–Zn and In–Ga–Zn oxides read 0.45 to 0.75, and no oxide of Hf or Zr could be checked. Other temperatures are nearly unchecked, and the cold values can be much lower still, as Si₃N₄'s was at 100 K.", "at_300_k_w_per_m_k": 0.975, "along_x_y_and_z_at_300_k_w_per_m_k": [0.91, 0.968, 1.05], "by_temperature_w_per_m_k": {"100 K": 0.407, "150 K": 0.612, "200 K": 0.767, "250 K": 0.885, "300 K": 0.975, "400 K": 1.1, "500 K": 1.17, "600 K": 1.22}}, "dielectric_response": {"method": "Perturbation theory in r²SCAN+rVV10 by our DFT code, on a shifted 2×2×2 mesh, with the ions' part from the harmonic modes at Γ. One soft mode can dominate that part in a cell.", "known_error": "These weren't themselves checked against measurements. In 356 oxide cells both constants were a median 2% above those of a method in VASP, whose static constant erred by about 25% against measured oxides. That one was 1.6 to 1.8 times too high for five of nine films with much La or Zr, and only 0.4 to 0.6 of the four highest measured constants, those of Nb₂O₅, SrTa₂O₆, LaLuO₃ and a bismuth borate.", "electronic_dielectric_constant": 3.78, "static_dielectric_constant": 8.82, "mean_born_charges_e": {"B": 1.96, "N": -2.4, "O": -2.0, "Si": 3.37, "Zr": 4.4}}, "notes_on_the_results": {"caution": ["In this cell, as last relaxed in r²SCAN+rVV10 by our DFT code, boron has only two neighbours within 2 Å at 2 of 3 sites. The learned potential's fast quench often leaves such atoms, which a real glass needn't have. In r²SCAN+rVV10, cells with them typically have a harmonic mode at 1,800 to 2,100 cm⁻¹, which cells without them lack."]}, "run_times": ["r²SCAN+rVV10 relaxation, perturbation theory with a field and Allen–Feldman sums in our DFT code (99 atoms): 354 s on 16 vCPUs (AMD EPYC)."]}